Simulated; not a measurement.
{"formula": "RbCoNp2S4", "space_group": "Cmcm", "property": "relaxed structure and formation energy", "method": {"name": "r²SCAN", "program": "dft", "known_error": "On compounds of Pa to Cm in our tests, with or without rVV10, it missed over 50 measured formation enthalpies by 0.07 to 0.08 eV per atom and 147 volumes by 2.2% on average."}, "notes": ["A learned potential took the relaxation's first steps, and DFT finished it. No distortion of lower symmetry was looked for, except any that an order of spins or orbitals brings, so the crystal may be unstable against one.", "The values with spin–orbit coupling rest on a further run, with no atom moved and the spins started along c. All the others leave it out. With Pa to Cm we haven't tested the coupling's effect on the formation energy against measurement, and it can differ much between functionals and between programs.", "The hull is built from a list of measured and predicted phases of these elements, in the same method. Most of those were relaxed by a learned potential and then loosely by DFT, which in a few left the potential's cell as it was.", "In our tests the cohesive energies of 22 transition metals missed by 0.4 eV per atom on average, and a compound carries its elements' errors in proportion.", "In our tests the cohesive energies of Th to Cm missed by up to 1 eV per atom.", "The states at the Fermi level are averaged over about 0.1 eV.", "A label such as S1 counts that element's sites, in the structure's order.", "Our list of phases has no other structure of this formula, so none was compared.", "A partly filled 5f shell has several states in r²SCAN, and a calculation can end in one that is up to 0.1 eV per atom above the lowest, with another gap and another ranking of the magnetic orders. In our tests, r²SCAN's volumes for metals with moments on uranium, plutonium or americium ran from 6% too small to 15% too large.", "The moments on neptunium are the spins alone, without the orbital moment, which opposes the spin and is usually as large or larger. The real moments on neptunium, and their order, may be quite different, and in many such metals they vanish.", "Neptunium has no stable isotope, so this crystal is radioactive.", "Without a U, r²SCAN can turn an insulating sulfide or selenide with moments into a metal, as r²SCAN did GaV₄S₈ in our tests, though most such metals had no gap in HSE06 either.", "r²SCAN can give a metal moments that are too large, or that the real one lacks, and can choose the wrong order.", "r²SCAN puts the magnetic metals Cr, Fe and Co too low in energy beside many of their compounds, so this crystal's energy above the hull may be too high."], "caution": "Some of these results are doubtful; see the notes after them.", "structure": {"cell": {"a": 4.034, "b": 14.078, "c": 13.796}, "sites": [["Rb", "4c", 0, 0.1054, 0.25], ["Co", "4c", 0, 0.8378, 0.25], ["Np", "8f", 0, 0.3655, 0.0574], ["S", "4a", 0, 0, 0], ["S", "4c", 0, 0.42, 0.25], ["S", "8f", 0, 0.2594, 0.6138]], "relaxed_in": "r²SCAN", "before_relaxation": {"source": "a calculated one from the Alexandria database", "left_out_as_compressed": true, "compared_with": "the relaxed cell, which is over 3% larger"}}, "values": {"formation_energy_eV_per_atom": -1.697, "energy_above_hull_meV_per_atom": 31, "cohesive_energy_eV_per_atom": 4.95, "band_gap_eV": 0.0, "states_at_fermi_level_per_eV_per_atom": 0.2, "unenhanced_sommerfeld_coefficient_mJ_per_K2_per_mol_of_atoms": 0.48, "density_g_per_cm3": 6.33, "volume_Å3_per_atom": 24.48, "magnetic_order": "ferrimagnetic", "kind_of_order_is_decided_in_this_method": false, "net_moment_μB_per_formula_unit": 6.0, "formation_energy_with_spin_orbit_eV_per_atom": -1.649, "band_gap_with_spin_orbit_eV": 0.0, "states_at_fermi_level_with_spin_orbit_per_eV_per_atom": 0.21, "dimensions_of_bonding": 3, "is_polar": false, "nearest_neighbours_Å": {"Co–S": 2.32, "Np–S": 2.76, "Rb–S": 3.3}, "neighbours": {"Rb": "8 S (2 at 3.30, 4 at 3.35 and 2 at 3.75 Å) and 3 Co (1 at 3.77 and 2 at 3.84 Å) [1 more S at 4.43 Å]", "Co": "4 S (2 at 2.32 and 2 at 2.33 Å) [CoS₄ tetrahedron, angles 107 to 120°]", "Np": "6 S at 2.76 to 2.88 Å [NpS₆ octahedron, angles 84 to 97°]", "S1": "4 Np at 2.88 Å and 2 Rb at 3.75 Å", "S2": "2 Co at 2.33 Å (120° apart), 2 Np at 2.76 Å and 2 Rb at 3.30 Å", "S3": "1 Co at 2.32 Å, 3 Np (2 at 2.79 and 1 at 2.80 Å) and 2 Rb at 3.35 Å"}, "shortest_distances_of_other_pairs_Å": {"Co–Np": 3.36}, "lowest_mixture_of_other_formulas": [{"formula": "Rb2Np3S6", "space_group": "C2/m", "share_of_atoms": 0.688, "formation_energy_eV_per_atom": -1.971, "structure_is_from": "Alexandria"}, {"formula": "Np2S3", "space_group": "Pnma", "share_of_atoms": 0.156, "formation_energy_eV_per_atom": -2.181, "structure_is_from": "the Materials Project"}, {"formula": "Co", "share_of_atoms": 0.094}, {"formula": "CoS", "space_group": "F-43m", "share_of_atoms": 0.062, "formation_energy_eV_per_atom": -0.51, "structure_is_from": "our own calculations"}], "energy_above_that_mixture_meV_per_atom": 31}, "notes_on_the_results": {"notes": ["Through its 4 S, Co shares edges with 4 Np, and corners with 2 Co (Co–S–Co 120°) and 2 Np. Through its 6 S, Np shares edges with 2 Co and 5 Np, and corners with 1 Co and 3 Np (Np–S–Np 148 to 180°). That count leaves out Rb.", "The formation energy is relative to bcc Rb, ferromagnetic fcc Co (lower in r²SCAN than its usual form), α-Np and orthorhombic S₈.", "The magnetic order is undecided, since the runs disagree on how the lowest states rank.", "Against the structure on which the magnetic orders were first compared, the lowest one's relaxation strains the crystal by up to 1.5% and shifts atoms by up to 0.11 Å.", "It has no gap, as the valence and conduction bands overlap, by at least 0.29 eV. DFT can miss strong correlation in the 5f bands of neptunium, so the real states at the Fermi level may be quite different.", "With spin–orbit coupling it has no gap, as the valence and conduction bands, of both spins together, overlap by at least 0.27 eV. Without it there is none, as they overlap by at least 0.29 eV. The two overlaps come from different k-points, so a change in them needn't all be the coupling's."]}, "run_times": {"relaxation_and_ground_state": ["The learned potential PET-OMat, first guess at the structure, which DFT may not use (16 atoms): 9 s on 4 vCPUs (Intel Xeon).", "r²SCAN single point (16 atoms, 24 k-points, spin-polarised): 3.1 min on 4 vCPUs (Intel Xeon).", "r²SCAN single point, 32 runs (spin-polarised): from 40 s (16 atoms, 96 k-points, light settings) to 27 min (32 atoms, 120 k-points) on 16 vCPUs, summing to 3.3 h.", "r²SCAN single point (32 atoms, 120 k-points, spin-polarised): 56 min on 32 vCPUs (Intel Xeon).", "r²SCAN relaxation, 3 runs (spin-polarised): from 12 min (16 atoms, 180 k-points, 8 steps) to 65 min (16 atoms, 96 k-points, 7 steps) on 16 vCPUs (Intel Xeon), summing to 1.8 h.", "r²SCAN relaxation, 3 runs (spin-polarised): from 30 min (16 atoms, 240 k-points, 5 steps) to 53 min (16 atoms, 240 k-points, 8 steps) on 32 vCPUs (Intel Xeon), summing to 1.9 h.", "r²SCAN relaxation, with its SCF unconverged, 3 runs (spin-polarised): from 4.7 min (16 atoms, 96 k-points) to 12 min (16 atoms, 240 k-points) on 16 vCPUs (Intel Xeon), summing to 22 min.", "r²SCAN single point, with its SCF unconverged (32 atoms, 120 k-points, spin-polarised): 13 min on 16 vCPUs (Intel Xeon).", "r²SCAN single point with band energies, 4 runs (16 atoms, 240 k-points, spin-polarised): from 15 min (bands at 10 k-points) to 20 min (bands at 41 k-points) on 16 vCPUs (Intel Xeon), summing to 72 min.", "r²SCAN single point with density of states (16 atoms, 60 k-points, 480-point k-mesh for the density of states, spin-polarised): 6.5 min on 16 vCPUs (Intel Xeon).", "r²SCAN+SOC single point with density of states (16 atoms, 60 k-points, 480-point k-mesh for the density of states): 1.9 h on 16 vCPUs (Intel Xeon).", "r²SCAN+SOC single point with band energies (16 atoms, 60 k-points, bands at 18 k-points): 79 min on 16 vCPUs (Intel Xeon).", "Together these used 254 vCPU-hours."]}}